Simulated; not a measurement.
{"material": "amorphous Si₈₂P₁₈ oxide", "family": "silicate glasses and oxynitrides", "design": {"base": "Si", "second": "P", "second_percent": 18, "third": null, "third_percent": 0, "fourth": null, "fourth_percent": 0, "nitrogen": 0}, "nominal_atomic_percent": {"O": 67.64, "P": 5.83, "Si": 26.54}, "method": "One cell of this glass, which learned potentials quenched from the melt and DFT then relaxed. One cell's values scatter about the glass's. Springs kept the hot anions from pairing. So fast a quench leaves more disorder than a real glass has, and the composition may really crystallise or unmix. VASP then calculated the cells in r²SCAN+rVV10 at one k-point, without spin. A cell counts as relaxed if no force is over 0.15 eV/Å. A learned potential proposes how the ions follow a strain or a field, and directions in which it slides are pinned. That can leave one cell's modulus a fifth too high. The moduli are Voigt's averages, an upper bound. Neighbours are counted within 1.32 times the cation's usual distance to its three nearest anions, and their means are over the cations. The mean bond length averages each kind of bond's median. The formation energy is from the elements' crystals and molecules, whose runs had their own cutoff and k-meshes, with no correction. The electrons' responses are plain r²SCAN's. The spectrum is of independent electrons on a finer mesh, with the empty bands raised by HSE06's shift. Tauc's line is fitted where α is 30,000 to 200,000 per cm, and no gap is given where it ends well below the cells' lowest transitions. The index is at 633 nm, from ε∞ in a finite field, with that spectrum's dispersion.", "check_against_measurements": {"summary": "Against measurements on dense films and bulk glasses of oxides and oxynitrides, this method's mean error, and its root-mean-square error in a change, were: density 1% low and 5% (45 cases); Young's modulus 18% low and 21% (29 cases); index 1% high and 3% (34 cases); dielectric constant κ 3% low and 37% (76 cases); Tauc gap 13% low and 23% (31 cases, and 1 with no value). Over amorphous materials of all sorts, they were 1% high and 2% for 50 bond lengths, and 1% high and 13% for 53 coordination numbers. No formation energy or thermal conductivity was compared.", "properties": {"density": {"bar": "met", "least_change_taken_as_resolved": "12%"}, "Young's modulus": {"bar": "missed, with an error in a change of 21% (23% among films), against a bar of 11% and 64% for predicting no change", "least_change_taken_as_resolved": "26%"}, "refractive index": {"bar": "missed, with an error in a change of 4.1% among films, against a bar of 3.5% and 19% for predicting no change", "least_change_taken_as_resolved": "7%"}, "dielectric constant κ": {"bar": "missed, with an error in a change of 37% (45% among films), against a bar of 15% and 90% for predicting no change", "least_change_taken_as_resolved": "57%"}, "Tauc gap": {"bar": "missed, with an error in a change of 23%, against a bar of 9% and 39% for predicting no change", "least_change_taken_as_resolved": "26%"}, "mean bond length": {"bar": "missed, with an error in a change of 2.7% among films, against a bar of 2% and 22% for predicting no change", "least_change_taken_as_resolved": "4%"}, "mean coordination number": {"bar": "missed, with an error in a change of 13% (15% among films), against a bar of 10% and 69% for predicting no change", "least_change_taken_as_resolved": "17%"}}}, "atoms_in_the_cell": {"O": 69, "P": 6, "Si": 27}, "density_g_per_cm3": 2.305, "youngs_modulus_gpa": 60.722, "mean_coordination": 4.03, "mean_bond_length_angstrom": 1.61, "formation_energy_ev_per_atom": -2.814, "bulk_modulus_gpa": 32.342, "shear_modulus_gpa": 25.576, "failures": [], "structure_from_the_learned_potential": {"cubic_cell_side_angstrom": 11.385, "positions_angstrom": {"O": [[4.744, 11.283, 1.46], [5.24, 3.889, 10.297], [2.764, 6.119, 7.246], [6.691, 9.908, 7.038], [5.838, 8.333, 3.5], [9.925, 0.545, 5.156], [5.532, 8.392, 0.469], [1.908, 3.755, 8.278], [0.532, 2.656, 6.607], [5.11, 7.696, 6.934], [1.83, 1.252, 11.041], [4.817, 5.861, 8.706], [6.873, 4.368, 3.304], [2.993, 2.057, 6.187], [7.301, 7.687, 5.63], [11.08, 0.019, 0.408], [3.061, 1.06, 3.132], [4.99, 10.134, 5.198], [8.091, 9.528, 4.005], [10.013, 9.569, 2.302], [10.689, 5.931, 2.436], [5.842, 5.972, 1.394], [9.129, 4.954, 7.227], [3.577, 1.425, 8.744], [2.573, 3.48, 2.342], [1.36, 2.435, 4.31], [9.22, 5.079, 4.388], [8.302, 2.516, 7.391], [3.348, 8.241, 8.675], [1.772, 5.885, 9.699], [10.844, 3.258, 8.898], [3.644, 7.648, 4.634], [7.925, 8.316, 10.759], [8.129, 7.026, 3.142], [9.487, 6.561, 9.31], [1.188, 1.361, 8.642], [7.214, 4.267, 5.908], [5.623, 1.661, 11.154], [5.237, 3.482, 1.414], [3.505, 9.813, 3.214], [4.435, 5.233, 3.484], [1.898, 10.501, 9.129], [3.781, 6.549, 11.137], [1.856, 6.008, 3.454], [0.185, 5.599, 7.642], [0.739, 8.402, 8.293], [1.36, 6.124, 0.837], [7.45, 3.424, 0.124], [2.012, 10.858, 1.376], [1.795, 8.297, 10.725], [0.894, 1.598, 1.993], [10.348, 7.683, 4.233], [0.239, 9.992, 4.298], [7.026, 4.516, 8.391], [0.788, 8.139, 2.433], [3.776, 11.2, 10.479], [6.313, 10.56, 10.75], [7.379, 7.733, 8.291], [10.775, 10.108, 6.798], [8.498, 2.578, 4.335], [4.828, 3.37, 7.653], [7.196, 0.426, 5.223], [8.563, 0.406, 2.942], [3.705, 7.334, 2.118], [1.158, 0.399, 5.768], [7.546, 9.811, 1.467], [5.211, 0.82, 6.793], [9.598, 9.152, 8.928], [10.052, 7.51, 6.997]], "P": [[1.541, 1.875, 5.754], [7.957, 3.925, 7.277], [0.677, 2.745, 8.308], [2.061, 2.232, 2.85], [1.003, 0.527, 0.754], [6.027, 3.134, 0.072]], "Si": [[4.76, 7.072, 0.918], [10.664, 8.825, 7.745], [2.179, 6.734, 10.99], [5.59, 4.748, 2.426], [1.66, 5.389, 8.196], [8.593, 7.942, 9.353], [3.401, 6.498, 3.482], [11.125, 10.935, 5.494], [6.053, 11.035, 6.055], [7.338, 8.105, 4.07], [8.572, 10.219, 2.604], [4.497, 8.975, 4.174], [4.004, 6.995, 7.877], [8.512, 0.987, 4.462], [2.509, 0.548, 9.629], [4.199, 1.91, 7.384], [5.109, 0.13, 11.262], [5.447, 4.391, 8.765], [11.041, 8.856, 3.316], [0.823, 6.513, 2.289], [3.374, 11.061, 2.254], [9.593, 6.401, 3.548], [1.967, 8.911, 9.227], [6.625, 8.276, 6.989], [7.948, 4.072, 4.452], [6.858, 9.247, 0.14], [10.065, 6.107, 7.843]]}}, "structure_relaxed_by_dft": {"cubic_cell_side_angstrom": 11.385, "positions_angstrom": {"O": [[4.755, 11.299, 1.455], [5.241, 3.891, 10.288], [2.755, 6.115, 7.225], [6.693, 9.907, 7.042], [5.848, 8.328, 3.509], [9.943, 0.551, 5.169], [5.525, 8.411, 0.495], [1.89, 3.754, 8.277], [0.529, 2.654, 6.602], [5.109, 7.699, 6.926], [1.81, 1.248, 11.038], [4.798, 5.862, 8.696], [6.873, 4.344, 3.294], [2.987, 2.062, 6.174], [7.313, 7.683, 5.638], [11.093, 11.365, 0.422], [3.06, 1.058, 3.137], [4.999, 10.138, 5.196], [8.109, 9.526, 4.015], [10.015, 9.55, 2.3], [10.695, 5.933, 2.425], [5.849, 5.978, 1.402], [9.115, 4.958, 7.223], [3.561, 1.424, 8.725], [2.573, 3.473, 2.35], [1.351, 2.416, 4.305], [9.219, 5.083, 4.384], [8.282, 2.526, 7.378], [3.328, 8.244, 8.652], [1.785, 5.89, 9.689], [10.823, 3.251, 8.88], [3.648, 7.647, 4.643], [7.913, 8.313, 10.777], [8.135, 7.028, 3.138], [9.477, 6.56, 9.315], [1.176, 1.369, 8.641], [7.21, 4.28, 5.898], [5.632, 1.675, 11.144], [5.221, 3.489, 1.398], [3.522, 9.808, 3.208], [4.442, 5.229, 3.489], [1.889, 10.502, 9.134], [3.799, 6.553, 11.131], [1.857, 6.0, 3.465], [0.173, 5.601, 7.646], [0.715, 8.39, 8.326], [1.38, 6.112, 0.836], [7.437, 3.45, 0.14], [2.03, 10.863, 1.371], [1.812, 8.296, 10.737], [0.902, 1.586, 1.989], [10.357, 7.677, 4.234], [0.246, 9.993, 4.294], [7.014, 4.522, 8.373], [0.807, 8.131, 2.438], [3.776, 11.219, 10.473], [6.315, 10.565, 10.749], [7.363, 7.729, 8.306], [10.793, 10.096, 6.8], [8.512, 2.579, 4.344], [4.815, 3.377, 7.64], [7.208, 0.427, 5.225], [8.587, 0.405, 2.953], [3.704, 7.326, 2.126], [1.167, 0.397, 5.776], [7.539, 9.822, 1.484], [5.211, 0.83, 6.778], [9.574, 9.152, 8.926], [10.039, 7.511, 6.993]], "P": [[1.537, 1.874, 5.75], [7.946, 3.934, 7.265], [0.661, 2.746, 8.302], [2.058, 2.224, 2.849], [1.004, 0.513, 0.758], [6.021, 3.144, 0.066]], "Si": [[4.764, 7.078, 0.924], [10.653, 8.823, 7.756], [2.194, 6.729, 10.989], [5.591, 4.743, 2.421], [1.653, 5.392, 8.187], [8.578, 7.94, 9.367], [3.403, 6.493, 3.494], [11.136, 10.927, 5.5], [6.062, 11.039, 6.057], [7.351, 8.103, 4.077], [8.584, 10.218, 2.609], [4.506, 8.973, 4.178], [3.994, 6.999, 7.858], [8.53, 0.988, 4.474], [2.494, 0.555, 9.625], [4.194, 1.914, 7.372], [5.114, 0.145, 11.253], [5.436, 4.396, 8.755], [11.053, 8.85, 3.313], [0.836, 6.503, 2.287], [3.388, 11.061, 2.254], [9.6, 6.399, 3.538], [1.957, 8.911, 9.236], [6.627, 8.273, 6.992], [7.952, 4.07, 4.444], [6.854, 9.258, 0.155], [10.051, 6.107, 7.844]]}}, "run_times": ["melt and quench on the learned potential PET-MAD-S 1.6, 6 runs (102 atoms): 7,187 to 7,778 s each on 4 vCPUs (AMD EPYC).", "r²SCAN+rVV10 relaxation in VASP, 6 runs (102 atoms): 231 to 1,124 s each on 16 vCPUs (AMD EPYC, Intel Xeon).", "r²SCAN response to a field in VASP, 4 runs (102 atoms): 877 to 1,546 s each on 16 vCPUs (AMD EPYC, Intel Xeon).", "r²SCAN+rVV10 force constants in VASP, 4 runs (102 atoms): 403 to 863 s each on 16 vCPUs (AMD EPYC, Intel Xeon).", "r²SCAN+rVV10 elastic constants in VASP, 6 runs (102 atoms): 722 to 1,436 s each on 16 vCPUs (AMD EPYC, Intel Xeon).", "HSE06 levels in VASP, 4 runs (102 atoms): 115 to 156 s each on 16 vCPUs (AMD EPYC, Intel Xeon).", "r²SCAN optical spectrum in VASP, 4 runs (102 atoms): 301 to 840 s each on 16 vCPUs (AMD EPYC, Intel Xeon).", "r²SCAN response to a field in VASP (again, by damped steps, as the Born charges had missed their sum rule), 2 runs (102 atoms): 1,224 to 1,338 s each on 16 vCPUs (Intel Xeon)."]}